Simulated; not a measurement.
{"formula": "Sr3Ga4O9", "space_group": "P-1", "property": "point defect", "of": {"defect": "N on O's site", "site": ["O", "2i", 0.3016, 0.6359, 0.9123]}, "method": {"name": "r²SCAN supercell at one k-point, searched from several starting structures in PBEsol, corrected for its size, and set against HSE06's band edges", "program": "VASP 6.6.1, with our DFT code for the band edges and the permittivity, and pydefect 0.10.1 for the correction", "known_error": "Twenty-four acceptors' levels were 0.26 eV from measured ones on average, and mostly too deep; formation energies were 0.5 eV off for Schottky and Frenkel pairs, nearly all in halides, and a like calculation of neutral oxygen vacancies was 0.8 eV off."}, "notes": ["Each charge's spin was chosen at a k-point that splits degenerate levels, and in PBEsol unless another came close there, so a higher one may be the true one. Only the nearest neighbours are listed, so longer bonds may be left out. An element's sites are numbered in the order in which the structure lists them.", "The remaining notes are on the crystal's structure and ground state.", "The gap in r²SCAN is typically 20 to 30% too narrow, by our tests."], "caution": "Some of these results are doubtful; see the notes after them.", "structure": {"cell": {"a": 6.752, "b": 8.037, "c": 9.721, "alpha": 85.1, "beta": 72.56, "gamma": 74.36}, "sites": [["Sr", "2i", 0.0587, 0.0521, 0.1889], ["Sr", "2i", 0.1855, 0.5684, 0.177], ["Sr", "2i", 0.3132, 0.2148, 0.4605], ["Ga", "2i", 0.2511, 0.7496, 0.4434], ["Ga", "2i", 0.3355, 0.5515, 0.7336], ["Ga", "2i", 0.3906, 0.1709, 0.8006], ["Ga", "2i", 0.4388, 0.8055, 0.919], ["O", "2i", 0.0195, 0.8168, 0.3761], ["O", "2i", 0.206, 0.3734, 0.7632], ["O", "2i", 0.2171, 0.7409, 0.6383], ["O", "2i", 0.2425, 0.0155, 0.8984], ["O", "2i", 0.292, 0.2423, 0.2027], ["O", "2i", 0.3016, 0.6359, 0.9123], ["O", "2i", 0.377, 0.5223, 0.371], ["O", "2i", 0.4104, 0.801, 0.1143], ["O", "2i", 0.4368, 0.8973, 0.3849]], "relaxed_in": "r²SCAN", "starting_structure": "a calculated one from the Materials Project"}, "values": {"stable_charges": null, "transition_levels": null, "formation_energy_with_fermi_level_at_valence_band_top_eV": null, "formation_energy_with_fermi_level_in_mid_gap_eV": null}, "ground_state": {"method": "r²SCAN", "program": "our DFT code", "energy_above_hull_meV_per_atom": 0, "magnetic_order": "none"}, "notes_on_the_results": {"notes": ["Charges from +3 to −1 were calculated, in a supercell of 96 atoms whose images lie 11.8 Å apart. There, at one mean-value k-point, away from Γ, VASP relaxed 119 defect structures with PBEsol, and then, with r²SCAN, the best at each charge that the defect held. A relaxation stops, often at its first step in the second functional, once it is predicted to gain under 4 meV more in the first or 8 meV in the second, and that gain is counted. One that runs out of steps may have up to 50 meV left. The size correction (after Kumagai and Oba) uses a static permittivity of 8.3 to 10.1 by axis. Each of three sites of O had its own search through the charges. The numbers here are for the site O6, on which the defect costs least in r²SCAN, to within 0.05 eV, at a charge of 0. Of the nine sites that O has, only three were calculated.", "The band edges are HSE06's, by our DFT code, 4.6 eV apart. Aligned by the mean electrostatic potential, HSE06's valence-band top lies 0.77 eV below r²SCAN's, and its conduction-band bottom 0.33 eV above r²SCAN's, whose gap is 3.53 eV with the supercell's settings. Unless it is said below, a deep level stays put while those edges move, so its depth changes by that edge's shift.", "The defect's levels aren't settled, since at a charge of +1 the whole cell rearranged. Started from the same rearrangement, the perfect supercell gains nothing that matters in PBEsol, so the rearrangement is the defect's own, and reaches too far for this cell.", "The study goes on without counting those runs of the defect, so none of the numbers below is settled. As the Fermi level rises through the gap, the defect's charge goes from +3 to +2, then 0, then −1. (+3/+2) lies 0.89 eV above the valence-band top and 3.74 eV below the conduction-band bottom. (+2/0) lies 1.32 eV above the valence-band top and 3.32 eV below the conduction-band bottom. It takes more than one electron at once (negative U), and there the charge +1 lies 0.38 eV higher. (0/−1) lies 2.57 eV above the valence-band top and 2.06 eV below the conduction-band bottom. A missing state could only deepen the acceptor level.", "At a charge of −1, it has 2 Ga at 1.85 Å and 1 Sr at 2.47 Å, where O had 2 Ga at 1.85 Å and 1 Sr at 2.51 Å, and lies 0.3 Å off the site. At a charge of 0, with one unpaired electron and 85% of the atoms' spin on one N, it has 2 Ga at 1.91 Å and 1 Sr at 2.58 Å, where O had 2 Ga at 1.85 Å and 1 Sr at 2.51 Å. At a charge of +2, with one unpaired electron and 70% of the atoms' spin on one N, it has 1 O at 1.39 Å and 1 Ga at 1.98 Å, where O had 2 Ga at 1.85 Å and 1 Sr at 2.51 Å (of which 1 Sr is now 2.81 Å away and 1 Ga is now 2.54 Å away), and lies 0.6 Å off the site, and one O atom has moved 1.3 Å towards the defect's site. At a charge of +3, with two unpaired electrons and 89% of the atoms' spin on one N and one O, it has 1 O at 1.26 Å, where O had 2 Ga at 1.85 Å and 1 Sr at 2.51 Å (of which 1 Sr is now 2.95 Å away and 2 Ga are now 2.18 to 2.70 Å away), and lies 0.7 Å off the site, and 2 Ga atoms have moved 1.1 to 1.3 Å away from the defect's site.", "Formation energy, not settled: 2.26 eV with the Fermi level in mid-gap (−1.27 eV at the valence-band top and 0.20 eV at the conduction-band bottom), under the conditions of growth that favour the defect most, with chemical potentials, counted from the elements at 0 K, of −1.03 eV for N and −3.62 eV for O, in equilibrium with N₂ gas at 1000 K and 1 bar, solid GaN from the Materials Project and solid Sr₂Ga₂O₅ from the Materials Project. Where the energy is below zero, the defect would form until it had moved the Fermi level.", "At a charge of −1 the defect can capture a hole from the valence-band top, which frees 2.57 eV. Its luminescence isn't settled, since its levels aren't, so these numbers are only for information. The atoms then move, by 3.5 amu^½ Å in mass-weighted distance, and give 1.04 eV to phonons, so the emission peaks at 1.54 eV. Of that relaxation, 0.37 eV is the correction for the cell's size, mostly for the ions' polarisation beyond it. The motion and its forces are only those within the cell. By the forces that set off that motion, the phonons' mean energy is 52 meV, and so the Huang–Rhys factor is 20. That makes the band 0.54 eV wide at half its height in the cold, and 0.62 eV at 300 K. The two states' parabolas cross 0.57 eV up, which is the classical barrier to capture without light. Any error in HSE06's gap passes into these energies.", "At a charge of +3 and +1 at least one starting structure didn't settle, or rearranged the whole cell, and is left out.", "The levels on the other sites are only for information, and are from r²SCAN's energies, counted from HSE06's valence-band top. On O8 it costs 0.07 eV more in mid-gap, and has (+3/+2) at 0.90 eV; (+2/0) at 1.53 eV; (0/−1) at 2.58 eV. On O5 it costs 0.29 eV more in mid-gap, and has (+3/+2) at 0.26 eV; (+2/+1) at 1.74 eV; (+1/0) at 2.05 eV; (0/−1) at 2.99 eV.", "These further numbers aren't settled. Another state at a charge of +1 isn't counted, since the whole cell rearranged. If it is counted, then by r²SCAN's own states, at +3, +2, +1, 0 and −1, the uncounted state at a charge of +1 misses being stable by 0.58 eV."]}, "run_times": {"this_property": ["Our DFT code, r²SCAN single point (32 atoms, 24 k-points): 13 s on 4 vCPUs (Intel Xeon 6975P-C).", "Our DFT code, HSE06 single point with band energies (32 atoms, 12 k-points, bands at 7 k-points): 5.2 min on 16 vCPUs (AMD EPYC).", "Our DFT code, r²SCAN single point with band energies (32 atoms, 60 k-points, bands at 4 k-points): 36 s on 4 vCPUs (AMD EPYC 9R45).", "Our DFT code, r²SCAN DFPT Γ-point phonons, permittivity and Born charges with their ground state (32 atoms, 24 k-points, further k-points of its own for the field's response): 2.4 min on 16 vCPUs (AMD EPYC).", "pydefect, finite-size charge corrections, 123 runs: 1 to 4 s each on 4 vCPUs, summing to 4.7 min.", "Its runs, timed or not, include those on the perfect crystal, and any on an element, but not those behind its hull of competing phases."]}}